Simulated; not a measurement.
{"formula": "C5H3AgBrNO3S", "space_group": "C2/c", "property": "refractive index and optical absorption", "method": {"name": "r²SCAN+rVV10 by independent particles, moved to HSE06's gap, without excitons, local fields, phonons or spin–orbit coupling", "program": "dft", "known_error": "In our tests on 54 crystals with direct gaps over 1.2 eV, it missed the refractive index measured below the gap by 3% on average, while Abbe numbers were about a quarter too high, and absorption near the edge was often only half the measured."}, "notes": ["The onsets share the error of HSE06's gap. In our tests on 80 compounds of Cu or Ag, HSE06 missed the measured gap by 0.35 eV on average, and was usually too narrow.", "The remaining notes are on the crystal's structure and ground state.", "r²SCAN+rVV10 puts Cu's and Ag's filled d levels too high, so such a compound's gap is typically 0.6 to 1.1 eV too narrow, and can close."], "values": {"refractive_index_at_long_wavelengths": 1.85, "electronic_permittivity": 3.42, "refractive_index_at_589_nm": 1.89, "refractive_index_at_589_nm_by_polarisation": {"along b": 1.86, "along a": 1.88, "perpendicular to the ab plane": 1.93}, "birefringence_at_long_wavelengths": 0.059, "birefringence_at_589_nm": 0.068, "abbe_number": 28, "onset_of_direct_absorption_at_1_per_μm_eV": 4.02, "onset_above_band_gap_eV": 0.21, "onset_of_direct_absorption_at_10_per_μm_eV": 5.15, "direct_absorption_at_589_nm_per_μm": 0, "efficiency_of_an_ideal_solar_cell_0.5_μm_thick_by_direct_absorption_percent": 0.0}, "structure": {"cell": {"a": 19.38, "b": 5.032, "c": 15.946, "beta": 110.29}, "sites": [["Ag", "8f", 0.1751, 0.2154, 0.4913], ["C", "8f", 0.0633, 0.3414, 0.1468], ["C", "8f", 0.0895, 0.4431, 0.0828], ["C", "8f", 0.0895, 0.4383, 0.2334], ["C", "8f", 0.1424, 0.3635, 0.7528], ["C", "8f", 0.1665, 0.2681, 0.6859], ["O", "8f", 0.1316, 0.3455, 0.9095], ["O", "8f", 0.1827, 0.0426, 0.3604], ["O", "8f", 0.2451, 0.1354, 0.1008], ["N", "8f", 0.1398, 0.3633, 0.6026], ["H", "8f", 0.0708, 0.3686, 0.0149], ["H", "8f", 0.0708, 0.361, 0.285], ["H", "8f", 0.2073, 0.1119, 0.6979], ["S", "8f", 0.1814, 0.2497, 0.8651], ["Br", "8f", 0.0085, 0.068, 0.3831]], "relaxed_in": "r²SCAN+rVV10", "starting_structure": "a measured one from the Crystallography Open Database"}, "ground_state": {"method": "r²SCAN+rVV10", "program": "dft", "energy_above_hull_meV_per_atom": 323, "magnetic_order": "none"}, "notes_on_the_results": {"notes": ["Every transition is moved up by 1.25 eV, which makes the least direct gap 3.98 eV, as in HSE06. The band gap in HSE06 is 3.81 eV, and without phonons nothing is absorbed between the two.", "The transition across r²SCAN+rVV10's least direct gap, at Γ, is weak: its Kane energy 2|p|²/m is 0.02 eV, as a mean over polarisations. The first transition at that point whose mean Kane energy is 1 eV or more lies 1.65 eV higher.", "The polarisations' onsets lie close together: their spread, from where one reaches 1 per μm to where all do, is 0.06 eV.", "Up to 11 eV, the mean ε₂, smoothed by 0.1 eV, has peaks of 4.2 at 5.8 eV and 2.5 at 8.0 eV."]}, "run_times": {"this_property": ["HSE06 single point with band energies (60 atoms, 25 k-points, bands at 6 k-points): 67 s on 32 vCPUs (AMD EPYC).", "r²SCAN+rVV10 single point with independent-particle optics (60 atoms, 36 k-points, 319 bands, k·p interpolation between the k-points): 67 s on 16 vCPUs (AMD EPYC).", "r²SCAN+rVV10 single point with independent-particle optics (60 atoms, 36 k-points, 1 k-point for the optics, 89 empty bands): 50 s on 16 vCPUs (AMD EPYC).", "Together these used 67 vCPU-minutes."]}}